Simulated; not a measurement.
{"material": "amorphous AlN", "defect": "Ni in place of Al", "method": "These results are calculated by density functional theory, in the hybrid HSE06 unless a key names another functional. The film is modelled by 6 periodic cells, with no surface, which were chosen from 12 for a low energy and a wide gap. First the learned potential PET-MAD-S 1.6 quenched them from the melt at about 100 K/ps, with springs to keep hot anions from pairing. r²SCAN then aged each by keeping whichever of over 100 local disturbances lowered it, and r²SCAN+rVV10 relaxed it to zero stress. Plain r²SCAN then relaxed its atoms once more. Each site is a random Al atom of a cell. The film only relaxes about the defect, and isn't melted or annealed with it, so an impurity that was there during growth may be bonded otherwise. Our plane-wave PAW DFT code relaxed each charge at fixed volume and spin, first in r²SCAN (500 eV) from distorted starts and from the neighbouring charges' structures, and then in HSE06 (450 eV) from the best of those, at the k-point (¼, ¼, ¼), with Γ too for the band edges. Spin–orbit coupling and zero-point motion are left out. Charged cells have Kumagai and Oba's correction, and vertical levels that of Gake et al., both in our own code, with the film's dielectric constants from perturbation theory in r²SCAN, at Γ in one to three of its cells.", "known_error": "In our tests, mostly on vacancies, H and main-group guests in oxides and nitrides, a site's thermodynamic level in HSE06 moved by 0.05 eV in VASP at the same structures (root mean square), by 0.2 in a cell four times as large, and by 0.2 with 60% more starts, which moved a mean of six sites by 0.1. Most hardly moved, and a few by 1 eV or more. Those starts moved HSE06's vertical levels by 0.4 eV, and formation energies in both HSE06 and r²SCAN by 0.2, apart from two sites in Si₃N₄. Where we compared them, HSE06's gaps of such cells lay from about 1.5 eV under measured ones (SiO₂ and AlN) to about 1 over (Nb₂O₅), so whether a level near an edge is in a real film's gap isn't settled.", "check_against_measurements": "We found no measured level of an identified defect in an amorphous nitride. In HSE06, eleven vertical levels in amorphous oxides were 0.9 eV from measured absorption, photoemission and detrapping energies (root mean square), which misses our bar of 0.6, though an absorption also has the attraction that these leave out. The error in a change was 1.2 eV, against 2.1 for predicting none. HSE06's thermodynamic levels in two silicate glasses failed against redox potentials in melts: under 80% of pairs were in order, and changes were worse than predicting none. A melt compensates each charge and these cells don't, and the errors follow the defect's charge, by about 1 eV for each unit.", "definitions": "A level is the Fermi level at which two relaxed charges are equal in energy, whatever barrier lies between them. A vertical level keeps the atoms of its first charge, and has no attraction between electron and hole. Each method's edges are its own highest filled and lowest empty levels of the same cell with nothing added. They can be tail states, and they and the film's own traps can lie on the miscoordinated atoms that a fast quench leaves. U is the level at which a charge gains an electron less that at which it loses one. It is given only at sites where every carrier is on or beside the defect, and the spin on the Ni changes in both steps with no bond between anions made or broken, so its mean needn't be the difference of the mean levels. A carrier counts as spread if under about half of it lies in a sphere of 15 atoms' volume. So small a cell can't hold a shallow, hydrogen-like state. A state with no unpaired electron is spin-restricted. Each method has its own state of each charge, which is the lowest that it found, except that one with a spread carrier has to be 0.7 eV lower to count, and one with a carrier trapped elsewhere 0.5 eV. Charges that weren't tried can be lower, as the film itself can trap further carriers. A bond is any contact within 0.45 Å of the covalent radii's sum that no third atom bridges at over 80°. Formation energies have the Fermi level at the method's own valence edge, and exchange atoms with fcc Ni and fcc Al. They leave out what the glass itself gained, where undoing the defect shows a gain. If the Ni held all the change, its formal valence would be the charge plus 3. An atom's spin or share is that in its Voronoi cell.", "charges_tried": ["+1", "0", "−1", "−2"], "site": "4 of 6", "place_angstrom": [6.13, 4.9, 7.8], "bonds_of_the_Al_that_was_there_in_r2scan": "N at 1.85, N at 1.86, N at 1.88, N at 2.02 Å", "the_host_cells_atoms_by_number_of_bonds_in_r2scan": {"Al": {"3": 1, "4": 46, "5": 7}, "N": {"3": 2, "4": 48, "5": 4}}, "structure_before_relaxing_made_from_the_r2scan_host": {"lattice_angstrom": [[10.64, 0.032, 0.076], [0.032, 10.43, -0.013], [0.077, -0.012, 10.576]], "positions_angstrom": {"Al1": [0.08, 3.07, 1.51], "Al2": [3.07, 3.38, 2.06], "Al3": [7.61, 7.32, 9.14], "Al4": [1.9, 0.42, 2.37], "Al5": [6.91, 9.7, 7.5], "Al6": [1.07, 4.01, 9.24], "Al7": [3.05, 5.89, 10.3], "Al8": [10.5, 1.34, 9.67], "Al9": [6.31, 9.8, 10.33], "Al10": [8.02, 2.43, 0.24], "Al11": [1.27, 5.25, 1.97], "Al12": [1.9, 6.52, 4.48], "Al13": [4.07, 3.33, 9.37], "Al14": [9.0, 4.56, 8.73], "Al15": [5.57, 10.04, 2.49], "Al16": [0.2, 6.33, 6.88], "Al17": [3.34, 9.03, 0.44], "Al18": [6.84, 1.03, 5.59], "Al19": [6.19, 1.98, 8.67], "Al20": [9.83, 1.32, 5.18], "Al21": [0.32, 9.42, 4.92], "Al22": [7.14, 7.57, 1.67], "Al23": [8.48, 9.58, 3.5], "Al24": [8.55, 4.41, 5.58], "Al25": [6.03, 8.56, 4.52], "Al26": [3.07, 5.5, 7.19], "Al27": [9.64, 6.77, 3.81], "Al28": [3.93, 2.73, 6.53], "Al29": [3.9, 0.07, 8.43], "Al30": [5.58, 2.26, 0.91], "Al31": [10.1, 0.77, 2.19], "Al32": [7.27, 4.97, 2.44], "Al33": [9.98, 9.31, 7.76], "Al34": [0.58, 8.18, 1.86], "Al35": [7.62, 2.28, 3.06], "Al36": [5.61, 3.94, 4.78], "Al37": [4.65, 7.67, 8.6], "Al38": [1.31, 8.48, 9.44], "Al39": [6.55, 5.11, 10.47], "Al40": [1.56, 1.09, 7.09], "Al41": [4.76, 6.52, 5.56], "Al42": [9.36, 9.02, 0.22], "Al43": [3.12, 8.49, 3.56], "Al44": [0.72, 3.85, 6.39], "Al45": [4.42, 5.67, 2.53], "Al46": [8.21, 7.48, 5.93], "Al47": [4.45, 10.44, 5.56], "Al48": [2.36, 1.4, 10.29], "Al49": [4.65, 2.03, 3.53], "Al50": [9.65, 6.08, 0.57], "Al51": [1.67, 2.32, 4.13], "Al52": [2.36, 8.47, 6.65], "Al53": [8.63, 2.49, 7.47], "N54": [3.01, 5.25, 1.38], "N55": [9.71, 9.47, 2.03], "N56": [10.6, 0.18, 6.51], "N57": [4.95, 9.48, 0.95], "N58": [7.79, 4.22, 7.28], "N59": [4.72, 4.62, 6.38], "N60": [1.64, 5.47, 5.97], "N61": [10.68, 4.83, 8.02], "N62": [0.83, 1.36, 0.94], "N63": [3.75, 7.24, 6.98], "N64": [3.74, 6.7, 3.94], "N65": [1.8, 8.37, 4.89], "N66": [5.96, 6.11, 1.59], "N67": [8.29, 8.37, 7.62], "N68": [3.0, 1.65, 3.05], "N69": [4.53, 3.91, 3.27], "N70": [0.29, 4.58, 0.42], "N71": [9.78, 2.97, 5.95], "N72": [6.18, 9.81, 5.86], "N73": [5.14, 1.95, 5.31], "N74": [9.07, 2.22, 1.83], "N75": [2.22, 9.07, 2.0], "N76": [7.67, 8.48, 10.61], "N77": [9.43, 6.05, 5.59], "N78": [1.22, 3.64, 2.88], "N79": [6.49, 6.97, 5.33], "N80": [6.93, 3.66, 1.12], "N81": [2.08, 2.57, 5.98], "N82": [2.85, 4.7, 8.9], "N83": [5.98, 6.44, 8.87], "N84": [4.34, 1.9, 8.16], "N85": [7.38, 3.95, 4.11], "N86": [0.79, 7.99, 7.64], "N87": [1.35, 2.11, 8.81], "N88": [9.18, 2.68, 9.31], "N89": [6.01, 1.41, 2.54], "N90": [8.37, 5.76, 9.91], "N91": [7.35, 1.2, 7.38], "N92": [10.2, 10.01, 9.45], "N93": [0.72, 6.65, 3.0], "N94": [8.64, 6.3, 2.25], "N95": [5.84, 3.79, 9.25], "N96": [2.64, 10.11, 9.72], "N97": [5.47, 9.42, 8.65], "N98": [0.48, 0.73, 3.77], "N99": [3.13, 7.59, 9.82], "N100": [10.71, 7.64, 0.24], "N101": [6.7, 1.21, 10.29], "N102": [3.04, 10.24, 6.79], "N103": [3.68, 2.52, 0.43], "N104": [9.35, 8.5, 4.69], "N105": [8.22, 0.94, 4.32], "N106": [6.93, 8.87, 2.96], "N107": [4.47, 9.58, 3.95], "Ni108": [6.13, 4.9, 7.8]}}, "gap_in_hse06_ev": 3.6, "gap_in_r2scan_ev": 2.86, "levels": [{"charges": "+1/0", "above_valence_edge_in_hse06_ev": 0.16, "below_conduction_edge_in_hse06_ev": 3.45, "above_valence_edge_in_r2scan_ev": 0.01}, {"charges": "0/−1", "above_valence_edge_in_hse06_ev": 1.1, "below_conduction_edge_in_hse06_ev": 2.5, "above_valence_edge_in_r2scan_ev": 0.93}, {"charges": "−1/−2", "above_valence_edge_in_hse06_ev": 3.4, "below_conduction_edge_in_hse06_ev": 0.2, "above_valence_edge_in_r2scan_ev": 2.73}], "vertical_levels": [{"from_charge": "+1", "to_charge": "0", "above_valence_edge_in_hse06_ev": 0.8, "below_conduction_edge_in_hse06_ev": 2.8}, {"from_charge": "0", "to_charge": "−1", "above_valence_edge_in_hse06_ev": 1.84, "below_conduction_edge_in_hse06_ev": 1.76}, {"from_charge": "−1", "to_charge": "0", "above_valence_edge_in_hse06_ev": 0.44, "below_conduction_edge_in_hse06_ev": 3.17}, {"from_charge": "−1", "to_charge": "−2", "above_valence_edge_in_hse06_ev": 4.23, "below_conduction_edge_in_hse06_ev": -0.62, "notes_on_hse06": ["Here it lies within the conduction band."]}, {"from_charge": "−2", "to_charge": "−1", "above_valence_edge_in_hse06_ev": 2.05, "below_conduction_edge_in_hse06_ev": 1.56}], "u_by_charge_in_hse06_ev": {"0": 0.95, "−1": 2.29}, "states_in_hse06": [{"charge": "+1", "unpaired_electrons": 2, "carriers": "on or beside the defect", "lowest_of_the_charges_tried_at_fermi_levels": "below 0.16 eV", "formation_energy_in_r2scan_ev": 4.55, "correction_included_in_hse06_ev": 0.25, "bonds_of_the_added_Ni": "N at 1.86, N at 1.88, N at 1.91, N at 2.05 Å", "atoms_with_most_spin": [{"atom": "Ni108", "spin": 1.59}, {"atom": "N83", "spin": 0.21, "from_the_added_atom_angstrom": 1.9, "bonds": "Al at 1.88, Ni at 1.91, Al at 1.92, Al at 2.06 Å"}, {"atom": "N58", "spin": 0.21, "from_the_added_atom_angstrom": 1.9, "bonds": "Ni at 1.86, Al at 1.91, Al at 1.96, Al at 1.98 Å"}, {"atom": "N95", "spin": -0.2, "from_the_added_atom_angstrom": 1.9, "bonds": "Ni at 1.88, Al at 1.93, Al at 1.94, Al at 2.00 Å"}], "other_minima": [{"uncorrected_energy_over_this_in_hse06_ev": -0.16, "unpaired_electrons": 4, "carriers": "some trapped elsewhere in the film"}, {"uncorrected_energy_over_this_in_hse06_ev": 0.56, "unpaired_electrons": 0}], "unpaired_electrons_tried_in_either_method": [0, 2, 4], "starts": {"HSE06": 3, "r²SCAN": 19}, "largest_force_ev_per_angstrom": 0.023}, {"charge": "0", "unpaired_electrons": 1, "carriers": "on or beside the defect", "lowest_of_the_charges_tried_at_fermi_levels": "above 0.16 eV and below 1.10 eV", "formation_energy_in_r2scan_ev": 4.56, "bonds_of_the_added_Ni": "N at 1.89, N at 1.93, N at 1.94, N at 2.20 Å", "atoms_with_most_spin": [{"atom": "Ni108", "spin": 1.24}, {"atom": "N95", "spin": -0.21, "from_the_added_atom_angstrom": 1.9, "bonds": "Ni at 1.89, Al at 1.89, Al at 1.91, Al at 1.98 Å"}], "other_minima": [{"uncorrected_energy_over_this_in_hse06_ev": 0.04, "unpaired_electrons": 3}], "unpaired_electrons_tried_in_either_method": [1, 3], "starts": {"HSE06": 2, "r²SCAN": 9}, "largest_force_ev_per_angstrom": 0.011, "relaxed_positions_of_atoms_that_moved_over_0.15_angstrom": {"N59": [4.61, 4.59, 6.26], "N83": [5.92, 6.47, 9.06], "Ni108": [6.14, 5.05, 7.77]}}, {"charge": "−1", "unpaired_electrons": 2, "carriers": "on or beside the defect", "lowest_of_the_charges_tried_at_fermi_levels": "above 1.10 eV and below 3.40 eV", "formation_energy_in_r2scan_ev": 5.49, "correction_included_in_hse06_ev": 0.12, "bonds_of_the_added_Ni": "N at 1.99, N at 2.00, N at 2.00, N at 2.16 Å", "atoms_with_most_spin": [{"atom": "Ni108", "spin": 1.66}, {"atom": "N95", "spin": 0.1, "from_the_added_atom_angstrom": 2.0, "bonds": "Al at 1.82, Al at 1.89, Al at 1.91, Ni at 2.00 Å"}], "unpaired_electrons_tried_in_either_method": [0, 2], "starts": {"HSE06": 1, "r²SCAN": 12}, "largest_force_ev_per_angstrom": 0.02, "relaxed_positions_of_atoms_that_moved_over_0.15_angstrom": {"N59": [4.6, 4.6, 6.25], "N83": [5.91, 6.49, 9.1]}}, {"charge": "−2", "unpaired_electrons": 1, "carriers": "on or beside the defect", "lowest_of_the_charges_tried_at_fermi_levels": "above 3.40 eV", "formation_energy_in_r2scan_ev": 8.22, "correction_included_in_hse06_ev": 0.58, "bonds_of_the_added_Ni": "N at 1.94, N at 2.01, N at 2.05 Å", "atoms_with_most_spin": [{"atom": "Ni108", "spin": 0.93}], "other_minima": [{"uncorrected_energy_over_this_in_hse06_ev": 0.87, "unpaired_electrons": 3, "carriers": "some trapped elsewhere in the film"}], "unpaired_electrons_tried_in_either_method": [1, 3], "starts": {"HSE06": 2, "r²SCAN": 13}, "largest_force_ev_per_angstrom": 0.014, "relaxed_positions_of_atoms_that_moved_over_0.15_angstrom": {"Al3": [7.41, 7.26, 9.24], "Al7": [3.65, 5.95, 10.2], "Al11": [1.36, 5.3, 1.85], "N58": [7.89, 4.11, 7.32], "N59": [4.52, 4.63, 6.19], "N83": [5.62, 6.47, 9.42], "N95": [5.88, 3.7, 9.44], "Ni108": [6.0, 4.5, 7.55]}}]}